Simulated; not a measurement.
{"series": "Molecular crystals with Sb bonded to Cl, and no metal", "what_changes": "the molecule", "about": "These values are gathered from the members' own records, and the series may have further members that aren't given here. A pair of members is compared in the methods that have both. The methods disagree on it if two put it in opposite orders, each by more than any stated margin, and it's otherwise too close to tell if one is within that margin. Signs are counted likewise. A percentage is null where the mean size is within the margin. Agreement between methods doesn't show that they're right.", "quantities": [{"quantity": "the static energy of sublimation, in kJ/mol", "methods_and_checks": ["Plane-wave PAW DFT in VASP 6.6.1, at 520 eV, without spin–orbit coupling. rev-vdW-DF2 relaxed the crystal, with its cell and in its starting symmetry unless a mode at Γ proved clearly unstable, and the free molecule. r²SCAN-D4, r²SCAN+rVV10 and, in all but the dearest crystals, PBE0-D4 are single points on those structures. The compound is taken to stay this crystal and to evaporate whole: melting, other crystal forms, the loss of a ligand and decomposition weren't calculated, so a value doesn't show that it can be sublimed. In a check against measurements, rev-vdW-DF2 met our marks for enthalpies and temperatures, but missed our mark for changes between like compounds. They're mostly halides, carbonyls, cyclopentadienyls and β-diketonates, with no amide or alkoxide. Some vibrations, single points and gases' shapes were redone after its first scores. On 69 measured crystals the enthalpy's mean error was 13% in rev-vdW-DF2, 13% in r²SCAN-D4, 19% in r²SCAN+rVV10 and 11% in PBE0-D4, with biases of +8%, +3%, +17% and +3%. Part of that is the measurements', as two of one compound differ by 13% on average, in the 39 that have several. In rev-vdW-DF2 the change between 92 like pairs was off by 14 kJ/mol (81% of its mean size), with the right sign in 40 of the 53 changes of 10 kJ/mol or more. On 29, the kelvins at which a measured pressure is reached were off by 8%, 12%, 8% and 12%, in that order of methods, and the pressures by a mean 1.0, 1.6, 1.0 and 1.7 powers of ten. For the 16 metal-organics, hypothetical packings included, log10 of the calculated pressure over the measured one averaged +1.2, +1.9, +0.1 and +2.4, and 9 M(acac)3's entropies of sublimation were 12 to 20% too high, which r²SCAN+rVV10's high enthalpies offset. Hypothetical packings were off by 24% in 25 enthalpies and 15% in 6 temperatures, in rev-vdW-DF2. The worst temperature, ZrBr4's, was off by -44%."], "members": [{"member": "SbCl5 ([Cl][Sb]([Cl])([Cl])([Cl])[Cl]) in P6_3/mmc, COD 1535166", "note": "A second DFT program, our DFT code, repeated 44 early crystals' static energies on the same structures. It differed by a mean 1.5% in r²SCAN+rVV10, but was always lower in rev-vdW-DF2: by 4 to 7% for compounds with carbon, and by up to 18% for halides.", "rev-vdW-DF2": 62.0, "r²SCAN-D4": 54.9, "r²SCAN+rVV10": 61.1, "PBE0-D4": 63.3}, {"member": "Sb2Cl10 ([Cl][Sb-]1([Cl])([Cl])([Cl])[Cl+][Sb-]([Cl])([Cl])([Cl])([Cl])[Cl+]1) in P2_1/c, COD 1535165", "note": "A second DFT program, our DFT code, repeated 44 early crystals' static energies on the same structures. It differed by a mean 1.5% in r²SCAN+rVV10, but was always lower in rev-vdW-DF2: by 4 to 7% for compounds with carbon, and by up to 18% for halides.", "rev-vdW-DF2": 121.5, "r²SCAN-D4": 101.3, "r²SCAN+rVV10": 116.9, "PBE0-D4": 115.1}], "agreement": {"margin": 2.0, "all methods": {"on_each_member's_sign": {"agree": 2, "disagree": 0}, "on_each_pair's_order": {"agree": 1, "disagree": 0}}, "r²SCAN-D4 against rev-vdW-DF2": {"on_each_member's_sign": {"agree": 2, "disagree": 0}, "on_each_pair's_order": {"agree": 1, "disagree": 0}, "mean_difference": -13.7, "mean_absolute_difference_as_percent_of_the_mean_size": 14.9, "mean_absolute_difference_in_changes_between_members_as_percent_of_their_mean_size": 22.0}, "r²SCAN+rVV10 against rev-vdW-DF2": {"on_each_member's_sign": {"agree": 2, "disagree": 0}, "on_each_pair's_order": {"agree": 1, "disagree": 0}, "mean_difference": -2.75, "mean_absolute_difference_as_percent_of_the_mean_size": 3.0, "mean_absolute_difference_in_changes_between_members_as_percent_of_their_mean_size": 6.2}, "PBE0-D4 against rev-vdW-DF2": {"on_each_member's_sign": {"agree": 2, "disagree": 0}, "on_each_pair's_order": {"agree": 1, "disagree": 0}, "mean_difference": -2.55, "mean_absolute_difference_as_percent_of_the_mean_size": 4.2, "mean_absolute_difference_in_changes_between_members_as_percent_of_their_mean_size": 12.9}}}, {"quantity": "the temperature at which the crystal's vapour pressure is 133 Pa, in K", "methods_and_checks": ["Plane-wave PAW DFT in VASP 6.6.1, at 520 eV, without spin–orbit coupling. rev-vdW-DF2 relaxed the crystal, with its cell and in its starting symmetry unless a mode at Γ proved clearly unstable, and the free molecule. r²SCAN-D4, r²SCAN+rVV10 and, in all but the dearest crystals, PBE0-D4 are single points on those structures. The compound is taken to stay this crystal and to evaporate whole: melting, other crystal forms, the loss of a ligand and decomposition weren't calculated, so a value doesn't show that it can be sublimed. Every method shares rev-vdW-DF2's harmonic vibrations. The crystal has no thermal expansion or disorder, which overstates the entropy of sublimation and the pressure. The gas is ideal, with one conformer and any mirror image. Above its melting point the real pressure is the liquid's, which is lower. In a check against measurements, rev-vdW-DF2 met our marks for enthalpies and temperatures, but missed our mark for changes between like compounds. They're mostly halides, carbonyls, cyclopentadienyls and β-diketonates, with no amide or alkoxide. Some vibrations, single points and gases' shapes were redone after its first scores. On 69 measured crystals the enthalpy's mean error was 13% in rev-vdW-DF2, 13% in r²SCAN-D4, 19% in r²SCAN+rVV10 and 11% in PBE0-D4, with biases of +8%, +3%, +17% and +3%. Part of that is the measurements', as two of one compound differ by 13% on average, in the 39 that have several. In rev-vdW-DF2 the change between 92 like pairs was off by 14 kJ/mol (81% of its mean size), with the right sign in 40 of the 53 changes of 10 kJ/mol or more. On 29, the kelvins at which a measured pressure is reached were off by 8%, 12%, 8% and 12%, in that order of methods, and the pressures by a mean 1.0, 1.6, 1.0 and 1.7 powers of ten. For the 16 metal-organics, hypothetical packings included, log10 of the calculated pressure over the measured one averaged +1.2, +1.9, +0.1 and +2.4, and 9 M(acac)3's entropies of sublimation were 12 to 20% too high, which r²SCAN+rVV10's high enthalpies offset. Hypothetical packings were off by 24% in 25 enthalpies and 15% in 6 temperatures, in rev-vdW-DF2. The worst temperature, ZrBr4's, was off by -44%."], "members": [{"member": "SbCl5 ([Cl][Sb]([Cl])([Cl])([Cl])[Cl]) in P6_3/mmc, COD 1535166", "note": "A second DFT program, our DFT code, repeated 44 early crystals' static energies on the same structures. It differed by a mean 1.5% in r²SCAN+rVV10, but was always lower in rev-vdW-DF2: by 4 to 7% for compounds with carbon, and by up to 18% for halides.", "rev-vdW-DF2": 283.0, "r²SCAN-D4": 248.0, "r²SCAN+rVV10": 278.0, "PBE0-D4": 289.0}, {"member": "Sb2Cl10 ([Cl][Sb-]1([Cl])([Cl])([Cl])[Cl+][Sb-]([Cl])([Cl])([Cl])([Cl])[Cl+]1) in P2_1/c, COD 1535165", "note": "A second DFT program, our DFT code, repeated 44 early crystals' static energies on the same structures. It differed by a mean 1.5% in r²SCAN+rVV10, but was always lower in rev-vdW-DF2: by 4 to 7% for compounds with carbon, and by up to 18% for halides.", "rev-vdW-DF2": 309.0, "r²SCAN-D4": 259.0, "r²SCAN+rVV10": 302.0, "PBE0-D4": 276.0}], "agreement": {"margin": 5.0, "all methods": {"on_each_member's_sign": {"agree": 2, "disagree": 0}, "on_each_pair's_order": {"agree": 0, "disagree": 1}}, "r²SCAN-D4 against rev-vdW-DF2": {"on_each_member's_sign": {"agree": 2, "disagree": 0}, "on_each_pair's_order": {"agree": 1, "disagree": 0}, "mean_difference": -42.5, "mean_absolute_difference_as_percent_of_the_mean_size": 14.4, "mean_absolute_difference_in_changes_between_members_as_percent_of_their_mean_size": 57.7}, "r²SCAN+rVV10 against rev-vdW-DF2": {"on_each_member's_sign": {"agree": 2, "disagree": 0}, "on_each_pair's_order": {"agree": 1, "disagree": 0}, "mean_difference": -6.0, "mean_absolute_difference_as_percent_of_the_mean_size": 2.0, "mean_absolute_difference_in_changes_between_members_as_percent_of_their_mean_size": 7.7}, "PBE0-D4 against rev-vdW-DF2": {"on_each_member's_sign": {"agree": 2, "disagree": 0}, "on_each_pair's_order": {"agree": 0, "disagree": 1}, "mean_difference": -13.5, "mean_absolute_difference_as_percent_of_the_mean_size": 6.6, "mean_absolute_difference_in_changes_between_members_as_percent_of_their_mean_size": 150.0}}}]}